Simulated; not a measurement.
{"formula": "Ba2ZnSbSe5", "space_group": "Cmc2_1", "property": "Bader charges", "method": {"name": "r²SCAN+rVV10, with Bader's analysis of the density", "program": "our DFT code", "known_error": "In our tests on over 100 crystals, our DFT code's and VASP's mean charges of an element differed by 0.01 e in the median, and by about 0.3 e at most, in perchlorates, where our DFT code's match a calculation with all the electrons."}, "notes": ["Sites are numbered by element in the order of the structure's list, and are given only where an element's atoms differ by 0.05 e or more.", "A Bader charge is not an oxidation state: in a salt it's usually smaller, and in an alloy it also counts how the atoms share the space.", "Our own script averages the atoms' charges, and gives any maximum of the density on a bond between two like atoms of a non-metal or metalloid to those atoms.", "Electrons between the atoms, as in an electride, count as an atom's unless the density has a maximum there.", "The values leave out spin–orbit coupling."], "structure": {"cell": {"a": 4.264, "b": 18.954, "c": 12.689}, "sites": [["Ba", "4a", 0, 0.107, 0], ["Ba", "4a", 0, 0.1237, 0.3844], ["Zn", "4a", 0, 0.435, 0.2482], ["Sb", "4a", 0, 0.2158, 0.6703], ["Se", "4a", 0, 0.0645, 0.648], ["Se", "4a", 0, 0.2786, 0.0265], ["Se", "4a", 0, 0.3014, 0.3172], ["Se", "4a", 0, 0.3554, 0.6898], ["Se", "4a", 0, 0.5003, 0.4086]], "relaxed_in": "r²SCAN+rVV10", "starting_structure": "a calculated one from the Alexandria database"}, "values": {"mean_charges_e": {"Ba": 1.44, "Zn": 0.78, "Sb": 1.12, "Se": -0.96}, "charges_of_unlike_sites_e": {"Se1": -0.86, "Se2": -0.88, "Se3": -0.86, "Se4": -1.03, "Se5": -1.16}, "mean_basin_volumes_Å3": {"Ba": 26.7, "Zn": 15.0, "Sb": 20.7, "Se": 33.4}}, "ground_state": {"method": "r²SCAN+rVV10", "program": "our DFT code", "energy_above_hull_meV_per_atom": 68, "magnetic_order": "none"}, "run_times": {"this_property": ["Our DFT code, r²SCAN+rVV10 single point with Bader charges (18 atoms, 180 k-points): 59 s on 16 vCPUs (Intel Xeon)."]}}